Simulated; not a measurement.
{"formula": "C18H22CuN4O6", "space_group": "P-1", "property": "band gap", "method": {"name": "HSE06, without phonons or spin–orbit coupling", "program": "dft", "known_error": "In our tests on nine magnetic oxides of copper, HSE06's gap was always wider than the measured one, by 1.4 eV on average."}, "notes": ["The least direct gap is taken within one spin.", "Excitations within a partly filled d shell can absorb light far below this gap.", "Coordinates of k are in the reciprocal axes of the conventional cell.", "The remaining notes are on the crystal's structure and ground state.", "r²SCAN binds monovalent Cu in oxides too weakly against divalent Cu and the metal, by about 0.1 eV for each Cu atom in our test against measurement. So it makes Cu₂O unstable against CuO and Cu, though the real one is stable.", "r²SCAN+rVV10 can choose the wrong magnetic order, or give one to a crystal that really has none."], "caution": "The crystal's structure or ground state is in some doubt; see the notes after the results.", "structure": {"cell": {"a": 7.118, "b": 8.381, "c": 8.549, "alpha": 75.06, "beta": 71.28, "gamma": 81.17}, "sites": [["N", "2i", 0.1364, 0.207, 0.9556], ["N", "2i", 0.3734, 0.6605, 0.8628], ["H", "2i", -0.0128, 0.6946, 0.5095], ["H", "2i", 0.0406, 0.2203, 0.2067], ["H", "2i", 0.088, 0.8703, 0.5187], ["H", "2i", 0.1845, 0.4866, 0.1581], ["H", "2i", 0.2502, 0.6951, 0.4642], ["H", "2i", 0.2485, 0.2203, 0.6975], ["H", "2i", 0.3099, 0.0664, 0.3304], ["H", "2i", 0.3306, 0.7117, 0.967], ["H", "2i", 0.4045, 0.478, 0.6289], ["H", "2i", 0.4524, 1.0103, 0.6517], ["H", "2i", 0.4853, 0.9359, 0.8567], ["Cu", "1a", 0, 0, 0], ["C", "2i", 0.1148, 0.7705, 0.4518], ["C", "2i", 0.1225, 0.282, 0.0809], ["C", "2i", 0.1274, 0.8388, 0.2677], ["C", "2i", 0.2033, 0.4295, 0.0532], ["C", "2i", 0.2379, 0.2805, 0.7978], ["C", "2i", 0.3057, 0.5074, 0.8878], ["C", "2i", 0.3251, 0.4273, 0.7584], ["C", "2i", 0.468, 0.0831, 0.2722], ["C", "2i", 0.4951, 0.749, 0.7169], ["O", "2i", 0.0072, 0.0466, 0.7622], ["O", "2i", 0.2585, 0.7822, 0.1552], ["O", "2i", 0.4318, 0.3021, 0.4134]], "relaxed_in": "r²SCAN+rVV10", "starting_structure": "a measured one from the Crystallography Open Database"}, "values": {"band_gap_eV": 4.02, "gap_type": "indirect, but nearly direct", "valence_top_at": "zone-boundary point k = (0.5, 0.5, 0)", "conduction_bottom_at": "zone-boundary point k = (0.5, 0, 0.5)", "least_direct_gap_eV": 4.04, "least_direct_gap_at": "zone-boundary point k = (0.5, 0.5, 0)", "sizes_of_the_largest_moments_within_atomic_spheres_μB": {"Cu": 0.71}}, "ground_state": {"method": "r²SCAN+rVV10", "program": "dft", "energy_above_hull_meV_per_atom": 163, "band_gap_eV": 1.8, "magnetic_order": "ferromagnetic", "kind_of_order_is_decided_in_this_method": false}, "notes_on_the_results": {"notes": ["Both edges belong to the minority spin.", "The remaining notes are on the crystal's structure and ground state.", "Its volume ends 9% smaller and its cell's a ends 7% shorter than in the measured structure from which it began. The calculation leaves out thermal and zero-point expansion.", "The magnetic order is undecided, since the lowest states are too close to rank with confidence. The spins lie 7.1 Å or more apart and hardly couple, so they would be paramagnetic at all but the lowest temperatures."]}, "run_times": {"this_property": ["HSE06 single point with band energies (51 atoms, 18 k-points, bands at 7 k-points, spin-polarised): 65 s on 16 vCPUs (Intel Xeon)."]}}